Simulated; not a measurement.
{"formula": "PdSnTe3", "space_group": "P2_1/m", "property": "optical response and colour of a metal", "method": {"name": "r²SCAN+rVV10", "program": "dft", "known_error": "In our tests on 21 metals, its reflectance near 633 nm missed the measured one by 4 percentage points in the median, but by 19 to 28 in copper, TiN and AuAl₂, and in an earlier test by 38 in VN."}, "notes": ["The spectrum is that of independent particles, without local fields or spin–orbit coupling. The free electrons' damping isn't calculated, but taken as 0.1 eV. The transitions between bands are smeared by 0.1 eV, and their lifetimes, which would smooth peaks and dips, are left out.", "A reflectance is a flat surface's at normal incidence, and the colour is that of its mirror reflection in daylight. They and ε are means over polarisations. The film is free-standing and has that mean ε, and the sunlight is AM1.5G. The sphere is far smaller than the wavelength, and a value for a range is a mean over photon energy.", "The lowest plasmon is taken as the first energy at which ε₁ rises through zero with an ε₂ under 2, or under 5 if that zero is sharp. The strongest peak of energy loss can lie far higher. Over 8 eV ε₁ often grazes zero, so the plasmon can be many eV wide, and another zero could have counted. Its energy hasn't been tested against measurement."], "values": {"unscreened_plasma_energy_of_free_electrons_eV": 2.66, "least_unscreened_plasma_energy_over_polarisations_eV": 2.56, "polarisation_of_plasmon_and_onset": "none, as they are those of the mean ε", "lowest_plasmon_eV": 16.38, "interband_onset_eV": null, "reflectance_percent": {"450 nm": 51, "550 nm": 58, "633 nm": 58, "650 nm": 57}, "permittivity_at_633_nm": {"ε1": -1.8, "ε2": 26}, "interband_ε2": {"0.5 eV": 40, "0.75 eV": 36, "1 eV": 34, "1.25 eV": 29, "1.5 eV": 25, "2 eV": 25, "3 eV": 9.0, "5 eV": 7.2}, "plasmonic_quality_−ε1/ε2_at_633_nm": 0.07, "colour_CIELAB": {"L*": 80, "a*": 0, "b*": 6, "C*": 6}, "sunlight_absorbed_by_an_opaque_piece_percent": 44, "daylight_through_a_10_nm_film_percent": 24, "width_of_hyperbolic_range_eV": 0.0, "absorption_of_a_small_sphere_in_water_um2_per_um3": {"400 to 700 nm": 19, "700 to 1350 nm": 4.8}, "mean_interband_ε2_from_800_to_2500_nm": 32}, "structure": {"cell": {"a": 6.916, "b": 4.072, "c": 10.466, "beta": 99.26}, "sites": [["Pd", "2e", 0.2475, 0.25, 0.496], ["Sn", "2e", 0.3133, 0.25, 0.8708], ["Te", "2e", 0.5589, 0.25, 0.3657], ["Te", "2e", 0.7506, 0.25, 0.939], ["Te", "2e", 0.95, 0.25, 0.6347]], "relaxed_in": "r²SCAN+rVV10", "starting_structure": "a calculated one from the Alexandria database"}, "ground_state": {"method": "r²SCAN+rVV10", "program": "dft", "energy_above_hull_meV_per_atom": 71, "magnetic_order": "none"}, "notes_on_the_results": {"notes": ["The free electrons' plasma energy is 2.66 eV (2.8 at 9° from a, 2.6 nearly perpendicular to the ab plane and 2.6 along b). The mean ε₁ first rises through zero at 0.37 eV, but with an ε₂ of 48 that is too damped to count as a plasmon. The lowest zero that is sharp, or has little loss, is the plasmon at 16.38 eV.", "Up to 8 eV, the mean ε₂ of the transitions between bands has a local peak of 40 at 0.6 eV. It is already over 1 at 0.3 eV, the lowest energy that is looked at, so no onset is given. A clear window, in which it stays under 1 just above the plasmon, is looked for only where the plasmon lies under 5 eV.", "At 633 nm, by axis, ε is −6.6 + 38i at 44° from a, −1.1 + 18i along b and 2.2 + 23i at 35° from c. Depending on the polarisation, the reflectance runs from 53 to 66%, a contrast of 13 points.", "The absorption of a small sphere of it in water has no strong, clear peak between 0.5 and 5 eV, but rises to 66 μm² per μm³ by 5 eV. The sphere's plasmon needs ε₁ near −3.5 and a small ε₂.", "From 3.02 eV to 4.33 eV, ε₁ is negative for one polarisation and positive for another, and that is the widest of several such stretches. But to count as hyperbolic it has to be larger in size than ε₂ in both, and no such range is 0.05 eV wide. Within that stretch it comes nearest at 3.31 eV, where ε is −1.8 + 7.9i at 39° from a and 1.9 + 8.3i along b."]}, "run_times": {"this_property": ["r²SCAN+rVV10 single point with independent-particle optics (10 atoms, 210 k-points, 105-point k-mesh for the optics, 171 bands, k·p interpolation between the k-points): 53 s on 16 vCPUs (Intel Xeon)."]}}